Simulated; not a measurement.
{"formula": "MnPd6Au", "space_group": "P4/mmm", "property": "plasma frequency and Fermi velocity", "method": {"name": "r²SCAN", "program": "The DFT code and BoltzTraP2 26.3.1", "known_error": "In our tests on 28 metals, its plasma frequencies missed the measured ones by 13% in the median and were mostly too high, most of all in the magnets Fe and FeSn, at 1.7 and 2.6 times the measured."}, "notes": ["BoltzTraP2 interpolated the bands from 10008 irreducible k-points. The sums over the Fermi surface are at 300 K, without spin–orbit coupling. The plasma frequency is Drude's, unscreened. All electrons are taken to have one mean free path λ, which isn't calculated. Correlations that make electrons heavier are left out.", "These are the figures of the magnetic order that is given, and can change much with that order.", "The remaining notes are on the crystal's structure and ground state.", "r²SCAN can give a metal moments that are too large, or that the real one lacks, and can choose the wrong order."], "values": {"plasma_frequency_eV": 4.39, "rms_fermi_velocity_1e5_m_per_s": 3.6, "resistivity_times_mean_free_path_1e-16_ohm_m2": 11.5, "lowest_plasma_frequency_eV": 3.87, "highest_plasma_frequency_eV": 4.63, "resistivity_times_mean_free_path_along_best_axis_1e-16_ohm_m2": 10.5, "resistivity_times_mean_free_path_along_worst_axis_1e-16_ohm_m2": 14.2}, "structure": {"cell": {"a": 3.922, "c": 7.91}, "sites": [["Mn", "1a", 0, 0, 0], ["Pd", "1c", 0.5, 0.5, 0], ["Pd", "1d", 0.5, 0.5, 0.5], ["Pd", "4i", 0, 0.5, 0.2429], ["Au", "1b", 0, 0, 0.5]], "relaxed_in": "r²SCAN", "starting_structure": "a calculated one from the Alexandria database"}, "ground_state": {"method": "r²SCAN", "program": "dft", "energy_above_hull_meV_per_atom": 4, "magnetic_order": "antiferromagnetic"}, "notes_on_the_results": {"notes": ["The plasma frequency is 4.63 eV in the ab plane and 3.87 along c, with a root mean square of 4.39. On their own k-mesh, these sums have 0.87 states per eV and atom at the Fermi level.", "The resistivity times λ is 10.5 × 10⁻¹⁶ Ω m² in the ab plane and 14.2 along c, with a harmonic mean of 11.5."]}, "run_times": {"this_property": ["r²SCAN single point with band energies, 73 runs (16 atoms, 392 k-points, spin-polarised): from 28 s (bands at 44 k-points) to 98 s (bands at 278 k-points) on 16 vCPUs (AMD EPYC), summing to 83 min.", "BoltzTraP2, band interpolation and Boltzmann transport, 5 runs (16 atoms): from 8 s (28 bands, 44 irreducible k-points) to 32 s (28 bands, 1,377 irreducible k-points) on 4 vCPUs (AMD EPYC), summing to 77 s.", "BoltzTraP2, band interpolation and Boltzmann transport, 2 runs (16 atoms, 28 bands): 78 s (3,750 irreducible k-points) and 11 min (10,008 irreducible k-points) on 32 vCPUs (AMD EPYC).", "Together these used 29 vCPU-hours."]}}